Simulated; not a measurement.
{"material": "amorphous La₉₃Ti₇ oxide", "family": "amorphous high-κ oxides", "design": {"base": "La", "second": "Ti", "second_percent": 7, "third": null, "third_percent": 0, "fourth": null, "fourth_percent": 0, "nitrogen": 0}, "nominal_atomic_percent": {"La": 36.69, "O": 60.55, "Ti": 2.76}, "method": "One cell of this glass, which learned potentials quenched from the melt and DFT then relaxed. One cell's values scatter about the glass's. Springs kept the hot anions from pairing. So fast a quench leaves more disorder than a real glass has, and the composition may really crystallise or unmix. VASP then calculated the cells in r²SCAN+rVV10 at one k-point, without spin. A cell counts as relaxed if no force is over 0.15 eV/Å. A learned potential proposes how the ions follow a strain or a field, and directions in which it slides are pinned. That can leave one cell's modulus a fifth too high. The moduli are Voigt's averages, an upper bound. Neighbours are counted within 1.32 times the cation's usual distance to its three nearest anions, and their means are over the cations. The mean bond length averages each kind of bond's median. The formation energy is from the elements' crystals and molecules, whose runs had their own cutoff and k-meshes, with no correction. The electrons' responses are plain r²SCAN's. The spectrum is of independent electrons on a finer mesh, with the empty bands raised by HSE06's shift. Tauc's line is fitted where α is 30,000 to 200,000 per cm, and no gap is given where it ends well below the cells' lowest transitions. The index is at 633 nm, from ε∞ in a finite field, with that spectrum's dispersion.", "check_against_measurements": {"summary": "Against measurements on dense films and bulk glasses of oxides and oxynitrides, this method's mean error, and its root-mean-square error in a change, were: density 1% low and 5% (45 cases); Young's modulus 18% low and 21% (29 cases); index 1% high and 3% (34 cases); dielectric constant κ 3% low and 37% (76 cases); Tauc gap 13% low and 23% (31 cases, and 1 with no value). Over amorphous materials of all sorts, they were 1% high and 2% for 50 bond lengths, and 1% high and 13% for 53 coordination numbers. No formation energy or thermal conductivity was compared.", "properties": {"density": {"bar": "met", "least_change_taken_as_resolved": "12%"}, "Young's modulus": {"bar": "missed, with an error in a change of 21% (23% among films), against a bar of 11% and 64% for predicting no change", "least_change_taken_as_resolved": "26%"}, "refractive index": {"bar": "missed, with an error in a change of 4.1% among films, against a bar of 3.5% and 19% for predicting no change", "least_change_taken_as_resolved": "7%"}, "dielectric constant κ": {"bar": "missed, with an error in a change of 37% (45% among films), against a bar of 15% and 90% for predicting no change", "least_change_taken_as_resolved": "57%"}, "Tauc gap": {"bar": "missed, with an error in a change of 23%, against a bar of 9% and 39% for predicting no change", "least_change_taken_as_resolved": "26%"}, "mean bond length": {"bar": "missed, with an error in a change of 2.7% among films, against a bar of 2% and 22% for predicting no change", "least_change_taken_as_resolved": "4%"}, "mean coordination number": {"bar": "missed, with an error in a change of 13% (15% among films), against a bar of 10% and 69% for predicting no change", "least_change_taken_as_resolved": "17%"}}}, "known_limit": "In the comparison with measurements, five of nine films with much La or Zr had a calculated κ of 1.6 to 1.8 times the measured one, though two of LaLuO₃ had a third too little. So a rise in κ that comes from adding either may not be real.", "atoms_in_the_cell": {"La": 36, "O": 60, "Ti": 3}, "density_g_per_cm3": 6.178, "youngs_modulus_gpa": 69.882, "mean_coordination": 6.256, "mean_bond_length_angstrom": 2.424, "formation_energy_ev_per_atom": -3.652, "bulk_modulus_gpa": 74.788, "shear_modulus_gpa": 25.993, "failures": [], "structure_from_the_learned_potential": {"cubic_cell_side_angstrom": 11.798, "positions_angstrom": {"La": [[8.326, 3.223, 2.991], [0.58, 0.906, 7.567], [2.352, 7.074, 9.487], [5.135, 7.747, 0.357], [4.957, 5.427, 3.325], [11.039, 9.297, 1.866], [8.841, 3.442, 10.519], [3.403, 11.174, 1.27], [9.389, 11.594, 9.807], [0.689, 3.801, 10.334], [11.06, 9.242, 7.115], [10.882, 5.317, 7.219], [2.059, 7.408, 1.241], [4.859, 4.455, 10.168], [4.778, 6.906, 6.95], [2.533, 2.963, 1.635], [6.284, 1.468, 8.42], [8.489, 7.283, 4.614], [7.071, 4.294, 6.38], [7.904, 9.545, 0.607], [5.102, 9.206, 3.87], [7.812, 6.947, 9.177], [0.17, 2.865, 4.742], [1.622, 6.636, 4.754], [1.236, 11.456, 4.1], [1.037, 10.432, 10.459], [5.337, 0.995, 4.407], [11.141, 5.279, 1.722], [7.395, 9.918, 6.941], [5.016, 10.307, 9.958], [3.282, 10.28, 6.859], [6.435, 1.335, 0.634], [11.087, 1.193, 0.969], [3.213, 3.425, 6.936], [10.931, 7.347, 10.439], [8.87, 11.361, 4.095]], "O": [[8.837, 2.02, 0.844], [1.082, 10.57, 6.285], [4.345, 1.403, 2.179], [0.248, 3.349, 0.811], [10.427, 4.125, 3.594], [8.964, 4.811, 0.987], [3.637, 6.25, 11.341], [8.235, 2.854, 8.003], [9.564, 5.508, 9.569], [0.632, 8.569, 8.976], [0.513, 5.675, 8.941], [6.594, 10.898, 4.929], [0.535, 8.641, 0.016], [6.556, 8.601, 10.531], [2.008, 1.638, 5.794], [5.534, 9.993, 1.517], [6.259, 5.521, 8.291], [10.834, 2.9, 7.054], [3.319, 9.301, 11.403], [1.181, 4.642, 5.85], [6.712, 5.844, 11.15], [10.884, 11.434, 2.862], [9.186, 9.402, 5.566], [4.077, 7.471, 2.591], [6.253, 4.158, 1.629], [9.052, 8.984, 8.618], [6.835, 6.982, 2.002], [4.287, 2.443, 8.937], [4.469, 0.57, 11.019], [4.494, 5.079, 5.54], [9.491, 7.904, 0.336], [0.271, 7.184, 2.809], [2.552, 4.983, 2.835], [7.239, 11.427, 10.893], [1.691, 9.954, 2.313], [3.717, 11.022, 4.444], [10.611, 0.771, 5.636], [2.668, 11.627, 8.986], [8.369, 2.401, 5.299], [8.675, 6.157, 6.623], [11.321, 11.071, 8.758], [6.651, 2.741, 10.525], [1.097, 1.638, 2.87], [0.652, 5.952, 11.672], [11.563, 7.213, 5.971], [3.954, 8.587, 8.414], [2.942, 3.177, 11.119], [8.734, 9.457, 2.754], [1.736, 2.401, 8.842], [3.393, 8.207, 5.518], [5.468, 2.396, 6.38], [5.497, 11.07, 7.807], [7.2, 1.14, 2.986], [3.477, 5.384, 8.377], [10.575, 1.934, 10.272], [8.494, 0.244, 7.471], [6.482, 8.02, 5.522], [7.273, 5.078, 4.186], [1.795, 0.72, 11.559], [10.492, 10.852, 11.72]], "Ti": [[7.309, 5.532, 1.01], [3.022, 1.444, 10.097], [9.311, 1.809, 6.7]]}}, "structure_relaxed_by_dft": {"cubic_cell_side_angstrom": 11.794, "positions_angstrom": {"La": [[8.313, 3.208, 2.984], [0.623, 0.878, 7.565], [2.351, 7.084, 9.516], [5.145, 7.769, 0.358], [4.927, 5.44, 3.314], [10.985, 9.302, 1.857], [8.805, 3.487, 10.561], [3.382, 11.189, 1.306], [9.402, 11.792, 9.838], [0.675, 3.804, 10.331], [11.059, 9.246, 7.129], [10.906, 5.304, 7.211], [2.043, 7.441, 1.248], [4.856, 4.45, 10.182], [4.774, 6.871, 6.958], [2.548, 2.992, 1.623], [6.285, 1.457, 8.415], [8.525, 7.295, 4.636], [7.104, 4.274, 6.371], [7.9, 9.597, 0.542], [5.186, 9.188, 3.848], [7.798, 6.921, 9.174], [0.204, 2.832, 4.75], [1.63, 6.636, 4.75], [1.216, 11.423, 4.094], [1.009, 10.442, 10.472], [5.321, 0.976, 4.398], [11.179, 5.276, 1.763], [7.418, 9.902, 6.986], [4.973, 10.322, 9.96], [3.316, 10.232, 6.833], [6.411, 1.334, 0.631], [11.113, 1.214, 1.002], [3.232, 3.421, 6.944], [10.91, 7.351, 10.427], [8.849, 11.359, 4.117]], "O": [[8.82, 2.011, 0.807], [1.115, 10.544, 6.296], [4.347, 1.447, 2.171], [0.279, 3.355, 0.822], [10.447, 3.969, 3.516], [8.971, 4.848, 1.056], [3.65, 6.252, 11.367], [8.284, 2.8, 8.016], [9.568, 5.493, 9.577], [0.637, 8.59, 8.974], [0.514, 5.692, 8.937], [6.581, 10.879, 4.967], [0.484, 8.645, 0.017], [6.534, 8.609, 10.479], [2.054, 1.626, 5.802], [5.533, 10.018, 1.463], [6.257, 5.452, 8.289], [10.869, 2.883, 7.037], [3.281, 9.297, 11.416], [1.182, 4.638, 5.828], [6.729, 5.845, 11.167], [10.853, 11.442, 2.87], [9.192, 9.404, 5.569], [4.056, 7.499, 2.585], [6.238, 4.165, 1.609], [9.096, 8.827, 8.577], [6.768, 6.977, 2.044], [4.29, 2.428, 8.935], [4.455, 0.576, 11.032], [4.456, 5.083, 5.515], [9.43, 7.922, 0.308], [0.235, 7.232, 2.812], [2.47, 5.024, 2.824], [7.235, 11.462, 10.806], [1.625, 9.976, 2.273], [3.727, 10.99, 4.305], [10.655, 0.729, 5.657], [2.668, 11.618, 8.999], [8.398, 2.371, 5.288], [8.696, 6.099, 6.594], [11.273, 11.098, 8.779], [6.643, 2.743, 10.518], [1.153, 1.601, 2.858], [0.625, 5.962, 11.679], [11.546, 7.21, 5.958], [3.946, 8.571, 8.411], [2.958, 3.176, 11.121], [8.67, 9.462, 2.742], [1.74, 2.397, 8.855], [3.424, 8.191, 5.519], [5.462, 2.394, 6.352], [5.484, 11.065, 7.806], [7.191, 1.1, 2.973], [3.468, 5.391, 8.395], [10.617, 2.026, 10.299], [8.508, 0.205, 7.453], [6.497, 7.995, 5.572], [7.263, 5.054, 4.164], [1.78, 0.729, 11.556], [10.453, 10.901, 11.72]], "Ti": [[7.306, 5.553, 1.047], [3.011, 1.451, 10.095], [9.339, 1.783, 6.697]]}}, "run_times": ["melt and quench on the learned potential PET-MAD-S 1.6 (with VASP's single points, to correct its pressure), 6 runs (99 to 101 atoms): 8,314 to 14,111 s each on 4 vCPUs (AMD EPYC).", "r²SCAN+rVV10 relaxation in VASP, 6 runs (99 to 101 atoms): 585 to 9,013 s each on 16 vCPUs (AMD EPYC, Intel Xeon).", "r²SCAN response to a field in VASP, 4 runs (99 to 101 atoms): 2,275 to 4,674 s each on 16 vCPUs (AMD EPYC, Intel Xeon).", "r²SCAN+rVV10 force constants in VASP, 4 runs (99 to 101 atoms): 1,679 to 2,341 s each on 16 vCPUs (AMD EPYC).", "r²SCAN+rVV10 elastic constants in VASP, 6 runs (99 to 101 atoms): 2,365 to 4,185 s each on 16 vCPUs (AMD EPYC).", "HSE06 levels in VASP, 4 runs (99 to 101 atoms): 507 to 935 s each on 16 vCPUs (AMD EPYC).", "r²SCAN optical spectrum in VASP, 4 runs (99 to 101 atoms): 2,121 to 4,145 s each on 16 vCPUs (AMD EPYC, Intel Xeon)."]}